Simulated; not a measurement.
{"material": "amorphous Bi₆₈Nb₂₀Ti₁₂ oxide", "nominal_atomic_percent": {"Bi": 24.64, "Nb": 7.25, "O": 63.77, "Ti": 4.35}, "how_its_cells_were_made": "The learned potential PET-MAD-S 1.6 cooled 6 melts of about 100 atoms (starting temperature 3400 to 4200 K) at 75 to 92 K/ps, with its pressure corrected to DFT's, to 45% of their starting temperature, and then to 300 K in a few ps. VASP, in r²SCAN+rVV10 without spin, then relaxed each glass's atoms and volume at 0 K. Springs kept the hot anions from pairing. So fast a quench leaves more disorder than a real glass has, and the composition may really crystallise or unmix.", "cell": "Number 4 of 5. One cell's values scatter about the glass's.", "atoms_in_the_cell": {"Bi": 25, "Nb": 7, "O": 65, "Ti": 5}, "structure": {"method": "A learned potential's quench, last relaxed in r²SCAN+rVV10 by our DFT code.", "cubic_cell_side_angstrom": 11.719, "positions_angstrom": {"Bi": [[0.28, 8.66, 7.93], [3.0, 9.17, 5.52], [0.43, 0.5, 2.37], [9.18, 6.44, 8.29], [6.28, 1.11, 0.02], [0.96, 6.4, 4.99], [6.06, 3.74, 2.73], [2.95, 10.73, 9.95], [9.74, 9.51, 5.15], [8.75, 2.86, 9.08], [9.75, 7.31, 2.41], [4.41, 11.4, 3.12], [3.97, 2.37, 9.57], [6.6, 8.36, 4.0], [0.02, 3.55, 3.2], [0.33, 6.23, 11.02], [3.35, 5.95, 2.42], [7.46, 7.11, 11.19], [0.29, 3.8, 7.29], [5.88, 8.83, 8.21], [3.2, 0.63, 6.83], [6.55, 0.64, 6.41], [11.43, 0.48, 8.81], [8.65, 1.19, 3.42], [1.27, 8.94, 2.15]], "Nb": [[10.97, 9.48, 11.07], [6.7, 4.05, 5.98], [3.54, 7.48, 11.27], [2.71, 5.6, 8.67], [7.77, 10.11, 1.11], [8.88, 4.13, 0.76], [3.03, 2.64, 1.54]], "O": [[3.92, 5.25, 10.14], [10.95, 7.81, 9.86], [1.8, 11.0, 5.32], [10.34, 11.58, 4.67], [4.78, 11.37, 5.5], [3.38, 10.43, 7.85], [6.65, 5.51, 10.12], [9.33, 9.08, 0.31], [3.35, 9.51, 3.43], [2.42, 4.05, 2.87], [6.05, 2.6, 4.94], [7.67, 8.42, 2.05], [4.86, 1.94, 2.03], [0.73, 1.55, 4.31], [10.97, 3.02, 8.89], [3.29, 6.67, 4.85], [7.54, 2.87, 7.13], [3.43, 6.74, 7.44], [7.64, 7.89, 9.08], [9.16, 5.73, 11.36], [10.39, 1.92, 2.66], [9.84, 10.59, 9.92], [10.6, 9.03, 3.19], [4.34, 4.26, 1.22], [5.76, 3.07, 11.0], [10.06, 7.93, 7.15], [5.64, 7.87, 6.16], [0.04, 7.94, 0.61], [0.93, 8.41, 5.44], [0.17, 10.6, 0.48], [5.22, 4.73, 6.95], [0.74, 5.61, 8.49], [0.36, 1.41, 6.95], [1.33, 6.89, 2.96], [7.86, 2.72, 1.99], [2.67, 0.69, 2.13], [7.41, 1.2, 9.89], [5.81, 5.53, 4.61], [2.33, 6.15, 0.54], [8.29, 4.24, 4.59], [0.73, 10.0, 9.69], [9.27, 2.83, 11.3], [10.36, 4.57, 1.79], [10.65, 6.2, 4.16], [4.49, 8.5, 9.99], [2.59, 3.86, 8.01], [7.03, 4.96, 1.0], [6.04, 10.54, 1.78], [9.3, 0.88, 8.37], [7.83, 5.83, 6.65], [10.31, 5.06, 6.59], [2.36, 0.89, 9.05], [0.92, 2.45, 1.62], [2.8, 2.61, 11.48], [7.34, 10.55, 11.01], [2.04, 7.14, 9.96], [7.17, 10.69, 7.99], [5.08, 1.26, 7.74], [7.69, 10.05, 4.63], [8.43, 7.31, 4.33], [2.91, 8.84, 0.64], [8.76, 11.49, 1.86], [11.37, 10.65, 7.18], [5.07, 6.72, 0.38], [4.6, 0.53, 10.63]], "Ti": [[8.19, 11.32, 9.39], [9.15, 5.65, 5.27], [4.74, 6.26, 5.91], [5.44, 4.84, 11.3], [0.23, 0.24, 5.57]]}}, "density": {"method": "The volume that VASP's r²SCAN+rVV10 gave after the learned potential's quench.", "known_error": "It was 4% from the measured density (root mean square) in 45 oxide glasses and dense films.", "g_per_cm3": 7.38}, "thermal_conductivity": {"method": "Calculated by the harmonic theory of Allen and Feldman, in r²SCAN+rVV10 without spin, by our plane-wave PAW DFT code. That relaxed the cell's atoms again at its volume, to 0.003 eV/Å, and found its force constants by perturbation theory, at 500 eV and Γ. They were interpolated to 4×4×4 wavevectors, with the long-ranged forces of the Born charges. A mode's diffusivity sums its couplings to the others by the heat flux, and we gave that sum's delta function a Gaussian's standard deviation of 0.86 meV, which is four spacings of the lower half of the modes. The modes have Bose–Einstein statistics, and the structure is frozen at every temperature. Anharmonicity, the long free paths of sound waves, any electrons' heat and a film's interfaces are left out.", "known_error": "It usually reads low, and it failed its check on films. For about 55 bulk oxide glasses at room temperature, it gave a median 0.8 of the measured value, and 0.65 to 1.1 for eight in ten. About a quarter of those were measured as diffusivities, which we multiplied by our own heat capacities. For 19 oxide and nitride films the median was 0.8 too, but that range was 0.5 to 1.6, and it predicted the changes between one laboratory's films no better than assuming none. In–Zn and In–Ga–Zn oxides read 0.45 to 0.75, and no oxide of Hf or Zr could be checked. Other temperatures are nearly unchecked, and the cold values can be much lower still, as Si₃N₄'s was at 100 K.", "at_300_k_w_per_m_k": 0.588, "along_x_y_and_z_at_300_k_w_per_m_k": [0.612, 0.552, 0.6], "by_temperature_w_per_m_k": {"100 K": 0.306, "150 K": 0.411, "200 K": 0.49, "250 K": 0.547, "300 K": 0.588, "400 K": 0.639, "500 K": 0.667, "600 K": 0.684}}, "dielectric_response": {"method": "Perturbation theory in r²SCAN+rVV10 by our DFT code, on a shifted 2×2×2 mesh, with the ions' part from the harmonic modes at Γ. One soft mode can dominate that part in a cell.", "known_error": "These weren't themselves checked against measurements. In 356 oxide cells both constants were a median 2% above those of a method in VASP, whose static constant erred by about 25% against measured oxides. That one was 1.6 to 1.8 times too high for five of nine films with much La or Zr, and only 0.4 to 0.6 of the four highest measured constants, those of Nb₂O₅, SrTa₂O₆, LaLuO₃ and a bismuth borate.", "electronic_dielectric_constant": 5.28, "static_dielectric_constant": 32.1, "mean_born_charges_e": {"Bi": 4.27, "Nb": 5.8, "O": -2.65, "Ti": 4.99}}, "notes_on_the_results": {"remarks": ["One melt gave no relaxation. The relaxation stalled."]}, "run_times": ["r²SCAN+rVV10 relaxation, perturbation theory with a field and Allen–Feldman sums in our DFT code (102 atoms): 837 s on 16 vCPUs (AMD EPYC)."]}